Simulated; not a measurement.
{"formula": "K2TlCu2Cl6", "space_group": "C2/m", "property": "magnetic ordering temperature, exchange couplings and magnons", "method": {"name": "r²SCAN linear response, with a classical Monte Carlo", "program": "The DFT code and UppASD 6.0.2"}, "notes": ["These values belong to the calculated collinear order, which may well not be the real one, and another order would have others.", "The spins are turned slightly, with all the electrons free to relax, and the energy is mapped on E = −Σ J e·e over pairs of unit vectors, so a positive J favours parallel spins.", "The response leaves out the U with which the crystal was relaxed.", "The Curie–Weiss temperature is much rougher than an ordering temperature, and can have the wrong sign where couplings compete.", "A coupling's neighbours are the number of such pairs that an atom of its first site has, on average.", "The values leave out spin–orbit coupling.", "The remaining notes are on the crystal's structure and ground state.", "r²SCAN+U+rVV10 can choose the wrong magnetic order, or give one to a crystal that really has none."], "caution": "Some of these results are doubtful; see the notes after them.", "values": {"curie_temperature_K": 26, "mean_field_temperature_K": 52, "curie_weiss_temperature_K": 52, "model_keeps_the_order": true, "magnon_bandwidth_meV": 106, "spin_wave_stiffness_meV_Å2": 128, "exchange_stiffness_pJ_per_m": 0.17, "mean_spins_with_what_they_induce_μB": {"Cu": 0.5}, "chief_couplings": [{"pair": "Cu–Cu", "distance_Å": 2.8, "neighbours": 1, "J_meV": 3.25}, {"pair": "Cu–Cu", "distance_Å": 5.21, "neighbours": 1, "J_meV": 0.29}, {"pair": "Cu–Cu", "distance_Å": 6.55, "neighbours": 2, "J_meV": 0.25}, {"pair": "Cu–Cu", "distance_Å": 6.99, "neighbours": 2, "J_meV": 4.66}, {"pair": "Cu–Cu", "distance_Å": 7.12, "neighbours": 4, "J_meV": 0.04}, {"pair": "Cu–Cu", "distance_Å": 7.53, "neighbours": 2, "J_meV": -0.13}]}, "structure": {"cell": {"a": 12.401, "b": 6.992, "c": 7.818, "beta": 113.47}, "sites": [["K", "4i", 0.216, 0, 0.7036], ["Tl", "2a", 0, 0, 0], ["Cu", "4i", 0.4634, 0, 0.3056], ["Cl", "4i", 0.2748, 0, 0.1329], ["Cl", "8j", 0.082, 0.253, 0.3538]], "relaxed_in": "r²SCAN+U+rVV10 (U = 3 eV on Cu)", "starting_structure": "a calculated one from the Alexandria database"}, "ground_state": {"method": "r²SCAN+U+rVV10", "program": "dft", "energy_above_hull_meV_per_atom": 95, "magnetic_order": "ferromagnetic", "kind_of_order_is_decided_in_this_method": false}, "notes_on_the_results": {"notes": ["An oxide or a halide without a gap is often a false metal, whose couplings can be far from the real crystal's.", "In this calculation it is a metal.", "All of one atom's couplings add up to: Cu +13.4 meV. The model fades them out between 12 and 24 Å, and each sum is of the faded ones, though the chief couplings are given whole.", "In the model this order is stable against every small turn, so no spiral, canting or other order lies lower.", "Moments this small change their size as they turn, which the model leaves out, so the temperatures may be wrong by a factor of two or more.", "The magnons are from linear spin-wave theory without anisotropy. Their stiffness is the geometric mean of three principal values that run from 28 to 850 meV Å². The higher magnons would be broadened by the electrons' spin flips. The model holds these small moments at a fixed size, so its magnons may be far off.", "The response is on a k-mesh of 294 points, with a smearing of 0.1 eV.", "A metal's distant couplings converge slowly. In our test on 142 metals of up to 16 atoms, by the force theorem, a k-mesh 1.5 times as fine, with the couplings faded out by 36 Å, changed the mean-field temperature by a median 1%. It changed those stiffnesses and magnon speeds that we would give as values by a median 3%, and one in ten by over 14%, and it reversed the order's stability against small turns in 9 of the metals.", "The remaining notes are on the crystal's structure and ground state.", "The magnetic order is undecided, since the lowest states are too close to rank with confidence.", "The ground state's Fermi level lies about 0.3 eV below a gap of about 3.4 eV, with 1 hole between them for every 11 atoms.", "The crystal comes out as a metal with its U, which suits insulators: a U favours moments, and an order of charges or orbitals that would open a gap can be missed."]}, "run_times": {"this_property": ["r²SCAN single point (11 atoms, 48 k-points, spin-polarised, light settings): 27 s on 4 vCPUs (Intel Xeon).", "r²SCAN single point with exchange couplings (11 atoms, 294 k-points, spin-polarised): 4.5 min on 16 vCPUs (Intel Xeon).", "UppASD, classical Heisenberg Monte Carlo temperature scan with the model's ground state and spin waves (2 spins and 361 couplings per cell, supercells of some thousands of spins): 1.9 min on 2 vCPUs (AMD EPYC).", "Together these used 77 vCPU-minutes."]}}